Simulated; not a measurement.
{"formula": "DyFeSi", "space_group": "P4/nmm", "property": "magnetic ground state among collinear orders", "method": {"name": "r²SCAN", "program": "our DFT code", "known_error": "On metals of V to Ni other than oxides and halides in our tests, it told rightly whether a magnet has a net moment or is an antiferromagnet in 82 of 96, made strong magnets' net moments 14% too large on average, and gave moments to 13 of 22 that have no magnetic order. Its competing phases and elements may have used one too. Put on one zero, their energies agreed within 0.13 meV per atom in nine of ten, but about one magnetic run in fifty ended in another state."}, "notes": ["The moments are spins alone, and a site's is that within a sphere whose radius is about 0.4 of its atom's shortest bond.", "Dy is calculated as trivalent, with its 4f electrons held in the core, so their moment and levels are left out. Its PAW file is pslibrary's, regenerated with an added f projector that was set by agreement with VASP.", "r²SCAN puts the magnetic metals Cr, Fe and Co too low in energy beside many of their compounds, so one that has been made can seem unstable, most of all where that element is among its competing phases.", "r²SCAN can give a metal moments that are too large, or that the real one lacks, and can choose the wrong order."], "caution": "Some of these results are doubtful; see the notes after them.", "structure": {"origin_choice": 2, "cell": {"a": 4.058, "c": 6.561}, "sites": [["Dy", "2c", 0.25, 0.25, 0.3233], ["Fe", "2a", 0.75, 0.25, 0], ["Si", "2c", 0.25, 0.25, 0.8019]], "relaxed_in": "r²SCAN", "starting_structure": "a calculated one from the Materials Project"}, "values": {"magnetic_order_without_4f_moments": "antiferromagnetic", "kind_of_order_is_decided_in_this_method": true, "net_moment_without_4f_moments_μB_per_formula_unit": 0.0, "site_moments_without_4f_moments_μB": {"Fe": [2.34, -2.34]}, "list_of_orders": [{"order": "the ground state's order (spins opposed in half of the Fe–Fe pairs at 2.87 Å, all at 4.06 Å and none at 6.56 Å)", "energy_meV_per_magnetic_atom": -172}, {"order": "spins opposed in half of the Fe–Fe pairs at 2.87 Å, all at 4.06 Å and all at 6.56 Å", "energy_meV_per_magnetic_atom": -156}, {"order": "spins opposed in all of the Fe–Fe pairs at 2.87 Å, none at 4.06 Å and none at 6.56 Å", "energy_meV_per_magnetic_atom": -110}, {"order": "spins opposed in half of the Fe–Fe pairs at 2.87 Å, half at 4.06 Å and none at 6.56 Å", "energy_meV_per_magnetic_atom": -100}, {"order": "parallel spins", "energy_meV_per_magnetic_atom": 0}]}, "measured": ["The measured magnetic order of its Dy atoms is ferromagnetic, by magnetisation measurements (Zhang et al., Applied Physics Letters, 2013). The calculation holds the 4f electrons of Dy in the core, and so leaves out their moments.", "A real order can be non-collinear, or repeat over a longer distance than any of the few arrangements that are calculated."], "ground_state": {"method": "r²SCAN", "program": "our DFT code", "energy_above_hull_meV_per_atom": 49}, "notes_on_the_results": {"notes": ["By their coarse meshes of k-points, the list's energies can be several meV off.", "Learned potentials relaxed some other structures of this formula and put them higher, and DFT didn't calculate them, so one may still be lower.", "Spins are opposed in half of the Fe–Fe pairs at 2.87 Å and in all at 4.06 Å. The spins form alternating (110) layers, 2.9 Å apart.", "This is the lowest state found from 24 collinear starts. The list's distances and energies, per Fe, are from rougher runs with fewer k-points, on one structure close to the final one. With the two compared states relaxed and with the full k-points, this state lies 11.1 meV per Fe below parallel spins. The list leaves out further states, from −98 up.", "In its magnetic order, a distortion strains the crystal by up to 0.7%, which is averaged out in the structure that is given."]}}